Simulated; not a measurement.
{"formula": "AcZnPuO6", "space_group": "P312", "property": "band gap", "method": {"name": "HSE06, without phonons or spin–orbit coupling", "program": "dft", "known_error": "We have no test on such magnets, and in our tests on four magnetic dioxides of actinides HSE06 missed the measured gap by 0.3 eV on average."}, "notes": ["The least direct gap is taken within one spin.", "Spin–orbit coupling, which is left out, splits a partly filled f shell, and may change this gap markedly.", "The remaining notes are on the crystal's structure and ground state.", "A partly filled 5f shell has several states in r²SCAN, and a calculation can end in one that is up to 0.1 eV per atom above the lowest, with another gap and another ranking of the magnetic orders.", "r²SCAN puts the filled 5f levels of plutonium too high and the empty ones too low, so the real gap may be much wider than r²SCAN's, as it was by 1.5 to 2 eV in our tests of three dioxides.", "r²SCAN can choose the wrong magnetic order, or give one to a crystal that really has none."], "caution": "The crystal's structure or ground state is in some doubt; see the notes after the results.", "structure": {"cell": {"a": 5.36, "c": 5.459}, "sites": [["Zn", "1a", 0, 0, 0], ["Ac", "1d", "1/3", "2/3", 0.5], ["Pu", "1e", "2/3", "1/3", 0], ["O", "6l", 0.3485, 0.0387, 0.2091]], "relaxed_in": "r²SCAN", "starting_structure": "a calculated one from the Alexandria database"}, "values": {"band_gap_eV": 2.79, "gap_type": "indirect", "valence_top_at": "M", "conduction_bottom_at": "Γ", "least_direct_gap_eV": 2.88, "least_direct_gap_at": "Γ", "band_gap_with_spin_orbit_eV": null}, "ground_state": {"method": "r²SCAN", "program": "dft", "energy_above_hull_meV_per_atom": 49, "band_gap_eV": 1.64, "band_gap_with_spin_orbit_eV": 1.3, "magnetic_order": "ferromagnetic", "kind_of_order_is_decided_in_this_method": false}, "notes_on_the_results": {"notes": ["Both edges belong to the majority spin.", "HSE06 with spin–orbit coupling isn't set up here for magnets. The change that the coupling makes in r²SCAN would leave a gap of 2.45 eV, but what it does to this partly filled shell there needn't hold in HSE06.", "The remaining notes are on the crystal's structure and ground state.", "The ground state's moments on plutonium are the spins alone, without the orbital moments that spin–orbit coupling brings. The real moments on plutonium, and their order, may be quite different, or they may vanish.", "The magnetic order is undecided, since the lowest states are too close to rank with confidence.", "The gap depends on the order: in r²SCAN and on the same k-points, another state, with opposed spins and no net moment, has a gap that is 0.05 eV wider."]}, "run_times": {"this_property": ["HSE06 single point with band energies, 2 runs (9 atoms, 4×4×4 k-mesh, bands at 1 k-point, spin-polarised): 1.9 to 2.9 min each on 16 vCPUs (Intel Xeon).", "PBEsol+U single point, 2 runs (9 atoms, 3×3×3 k-mesh, spin-polarised): 11 to 18 s each on 4 vCPUs (Intel Xeon).", "PBEsol+U search for the lowest filling of the orbitals (9 atoms, 3×3×3 k-mesh, spin-polarised, light settings): 68 s on 4 vCPUs (Intel Xeon).", "Together these used 83 vCPU-minutes."]}}